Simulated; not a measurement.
{"formula": "La5Gd3O12", "space_group": "P1", "property": "surface energy and band edges", "of": {"face": "(0 0 1)", "terminations": ["La3GdO6, with LaO2 at 1.76 Å and La2O at 1.99 Å beneath it as cut", "LaO2, with O at 0.15 Å and 2 La at 0.24 Å beneath it as cut"]}, "method": {"name": "r²SCAN on a slab, with HSE06 for the band edges that are marked so", "program": "dft", "known_error": "Magnets with a gap are untested, and on ten faces of other crystals ionisation energies were on average 0.8 eV too low in r²SCAN and 0.4 eV off in HSE06, and up to 1.7 and 1.1 too low."}, "notes": ["The slab was started in the crystal's magnetic order, and no other was tried at the face.", "The band edges are the crystal's own, and leave out the face's states in the gap, which either side may hold.", "The moments are sizes, for each element's outermost atoms, however deep those lie. Each is within a sphere whose radius is about 0.4 of its atom's shortest bond, so a change in that bond at the face changes the value by that alone.", "The cut breaks 12.5 La–O (2.38 to 2.56 Å) and 1.1 Gd–O (2.33 Å) bonds per nm², for the two new faces together.", "The slab's two sides differ, so its energy and stress are their means, and any pair of numbers is in the order of the terminations.", "The slab's atoms weren't shaken in DFT, so any distortion that orders the orbitals at the face may have been missed. In our tests with a U on six faces whose ions have a choice of orbitals, shaking lowered two surface energies, by 12 and 23%.", "The slab is bare and stoichiometric. A learned potential (PET-OMat, with Tb for Gd) chose its cut and starting positions, from which r²SCAN relaxed it, with its middle held. A reconstruction may have been missed.", "The remaining notes are on the crystal's structure and ground state.", "The gap in r²SCAN is typically 20 to 30% too narrow, by our tests.", "r²SCAN can choose the wrong magnetic order, or give one to a crystal that really has none."], "caution": "Some of these results are doubtful; see the notes after them.", "values": {"mean_surface_energy_J_per_m2": 0.96, "ionisation_energy_eV": [4.54, 4.18], "electron_affinity_eV": [0.58, 0.21], "ionisation_energy_hse06_eV": [5.25, 4.87], "electron_affinity_hse06_eV": [0.16, -0.21], "filled_surface_states_above_valence_top_eV": 0.27, "empty_surface_states_below_conduction_bottom_eV": 0.66, "mean_tensile_surface_stress_averaged_over_directions_N_per_m": 0.4, "outer_atoms_move_out_from_slab_middle_A": [{"La": -0.11, "O": {"least": -0.36, "greatest": 0.0}, "Gd": -0.27}, {"O": -0.07, "La": -0.12}], "moment_within_spheres_of_topmost_atoms_μB": [{"Gd": 6.81}, {"Gd": 6.85}], "their_moment_within_spheres_in_the_crystal_μB": [{"Gd": 6.86}, {"Gd": 6.85}]}, "structure": {"cell": {"a": 9.636, "b": 9.663, "c": 9.665, "alpha": 109.42, "beta": 109.34, "gamma": 109.43}, "sites": [["La", "1a", 0, 0, 0], ["La", "1a", 0.0011, 0.5035, 0.5103], ["La", "1a", 0.2249, 0.7523, 0.9771], ["La", "1a", 0.2512, 0.47, 0.2298], ["La", "1a", 0.4983, 0.4943, 0.0012], ["La", "1a", 0.5083, 0.0131, 0.5176], ["La", "1a", 0.7235, 0.7509, 0.4815], ["La", "1a", 0.7535, 0.0331, 0.2878], ["La", "1a", 0.7743, 0.25, 0.0316], ["La", "1a", 0.9771, 0.7293, 0.2574], ["Gd", "1a", 0.0337, 0.2824, 0.7562], ["Gd", "1a", 0.253, 0.9751, 0.7284], ["Gd", "1a", 0.2839, 0.2553, 0.5397], ["Gd", "1a", 0.4691, 0.221, 0.2594], ["Gd", "1a", 0.5277, 0.7785, 0.7553], ["Gd", "1a", 0.7481, 0.531, 0.7828], ["O", "1a", 0.0074, 0.7678, 0.036], ["O", "1a", 0.0354, 0.5123, 0.275], ["O", "1a", 0.038, 0.2647, 0.5016], ["O", "1a", 0.2299, 0.2359, 0.2793], ["O", "1a", 0.2362, 0.9858, 0.4755], ["O", "1a", 0.2543, 0.0233, 0.9809], ["O", "1a", 0.2531, 0.2258, 0.7697], ["O", "1a", 0.2676, 0.5336, 0.0121], ["O", "1a", 0.2748, 0.7352, 0.7477], ["O", "1a", 0.4633, 0.7354, 0.4875], ["O", "1a", 0.4729, 0.9697, 0.2443], ["O", "1a", 0.4844, 0.5283, 0.7579], ["O", "1a", 0.5117, 0.4659, 0.2493], ["O", "1a", 0.5194, 0.0343, 0.7762], ["O", "1a", 0.5408, 0.2814, 0.5357], ["O", "1a", 0.7252, 0.2722, 0.267], ["O", "1a", 0.7308, 0.4627, 0.9826], ["O", "1a", 0.7402, 0.767, 0.2363], ["O", "1a", 0.75, 0.9827, 0.0246], ["O", "1a", 0.7629, 0.7518, 0.7376], ["O", "1a", 0.78, 0.0372, 0.5543], ["O", "1a", 0.9544, 0.4812, 0.7371], ["O", "1a", 0.9855, 0.7556, 0.5299], ["O", "1a", 0.9888, 0.2316, 0.9602]], "relaxed_in": "r²SCAN", "starting_structure": "a guess, made by putting other elements into another crystal's structure, and relaxing or resizing it with learned potentials", "slab": {"atoms": 120, "thickness_A": 23.7, "surface_cell": {"a": 9.64, "b": 9.66, "gamma": 109.4}}}, "ground_state": {"method": "r²SCAN", "program": "dft", "energy_above_hull_meV_per_atom": 14, "magnetic_order": "ferrimagnetic", "kind_of_order_is_decided_in_this_method": false}, "notes_on_the_results": {"notes": ["The lowest of the face's empty states lies only 0.87 eV under the lower of the two vacuum levels. If it's on that side, it may reach well outside the face.", "Another cut of this face gives 0.98 J/m², as the mean of its two sides.", "The remaining notes are on the crystal's structure and ground state.", "The magnetic order is undecided, since the lowest states are too close to rank with confidence.", "The gap depends on the order: in r²SCAN and on the same k-points, another state, with opposed spins and no net moment, has a gap that is 0.06 eV wider."]}, "run_times": {"this_property": ["The learned potential PET-OMat, first guess at the structure, which DFT may not use (40 atoms): 11 s on 4 vCPUs (AMD EPYC).", "The learned potential PET-OMat, screening and relaxations of candidate slabs, 5 runs: from 65 s (at most 96 atoms, 1 face) to 6.7 min (at most 200 atoms, 7 faces) on 16 vCPUs, summing to 15 min.", "r²SCAN single point, 29 runs (spin-polarised): from 64 s (40 atoms, 36 k-points) to 13 min (240 atoms, 4 k-points, cell with vacuum) on 16 vCPUs, summing to 1.8 h.", "r²SCAN relaxation in a fixed cell, 12 runs (4 k-points, spin-polarised, cell with vacuum): from 1.7 min (80 atoms, 5 steps) to 5.4 min (120 atoms, 6 steps) on 16 vCPUs, summing to 40 min.", "r²SCAN single point with band energies, 8 runs (spin-polarised): from 23 s (40 atoms, 8 k-points, bands at 1 k-point) to 12 min (120 atoms, 9 k-points, bands at 14 k-points, cell with vacuum) on 16 vCPUs (AMD EPYC), summing to 67 min.", "HSE06 single point with band energies (40 atoms, 8 k-points, bands at 3 k-points, spin-polarised): 97 s on 32 vCPUs (AMD EPYC).", "HSE06 single point, 6 runs (80 atoms, 4 k-points, spin-polarised, cell with vacuum): 6.3 to 9.6 min each on 16 vCPUs, summing to 48 min.", "Together these used 75 vCPU-hours.", "These runs were for 7 cuts of its faces together."]}}